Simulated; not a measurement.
{"formula": "HfOS", "space_group": "P2_13", "property": "point defect", "of": {"defect": "Cl on O's site"}, "method": {"name": "r²SCAN supercell at one k-point, searched from several starting structures in PBEsol, corrected for its size, and set against HSE06's band edges", "program": "VASP 6.6.1, with our DFT code for the band edges and the permittivity, and pydefect 0.10.1 for the correction", "known_error": "Twenty donors' levels were 0.15 eV from measured ones on average, but the seven deeper than 0.1 eV were 0.4 off and the worst 1.4; formation energies were 0.5 eV off for Schottky and Frenkel pairs, nearly all in halides, and a like calculation of neutral oxygen vacancies was 0.8 eV off."}, "notes": ["The remaining notes are on the crystal's structure and ground state.", "The gap in r²SCAN is typically 20 to 30% too narrow, by our tests.", "With spin–orbit coupling a gap in r²SCAN is usually too narrow, so it needn't be nearer the real one than the gap without."], "caution": "Some of these results are doubtful; see the notes after them.", "values": {"host_band_gap_eV": 4.01, "stable_charges": [1, 0], "transition_levels": [{"charges": "+1/0", "above_valence_band_eV": 3.73, "below_conduction_band_eV": 0.28, "kind": "probably a shallow donor"}], "formation_energy_with_fermi_level_at_valence_band_top_eV": {"+1": -0.51, "0": 3.22}, "formation_energy_with_fermi_level_in_mid_gap_eV": 1.5, "growth_for_these_energies": {"favours_the_defect": "most", "chemical_potentials_from_elements_at_0_K_eV": {"Cl": -2.3, "O": -5.03}, "in_equilibrium_with": ["solid HfO₂ from the Materials Project", "solid HfCl₄ from the Materials Project", "solid Hf₅S₈ (structure by analogy)"]}, "unpaired_electrons": {"+1": 0, "0": 1}}, "structure": {"cell": {"a": 5.681}, "sites": [["Hf", "4a", 0.32, 0.32, 0.32], ["O", "4a", 0.9048, 0.9048, 0.9048], ["S", "4a", 0.5812, 0.5812, 0.5812]], "relaxed_in": "r²SCAN", "starting_structure": "a calculated one from the Materials Project"}, "ground_state": {"method": "r²SCAN", "program": "our DFT code", "energy_above_hull_meV_per_atom": 0, "magnetic_order": "none"}, "notes_on_the_results": {"notes": ["Charges from +1 to −3 were calculated, in a supercell of 48 atoms whose images lie 9.8 Å apart. There, at one mean-value k-point, away from Γ, VASP relaxed 15 defect structures with PBEsol, and then, with r²SCAN, the best at each charge that the defect held. A relaxation stops, often at its first step in the second functional, once it is predicted to gain under 4 meV more in the first or 8 meV in the second, and that gain is counted. One that runs out of steps may have up to 50 meV left. The size correction (after Kumagai and Oba) uses a static permittivity of 15.4.", "Aligned by the mean electrostatic potential, HSE06's valence-band top lies 0.40 eV below r²SCAN's, and its conduction-band bottom 0.33 eV above r²SCAN's, whose gap is 3.28 eV with the supercell's settings. These values leave out spin–orbit coupling, which narrows the ground state's gap by 0.11 eV. Unless it is said below, a deep level stays put while those edges move, so its depth changes by that edge's shift.", "At a charge of 0 the electron has a wide orbital made of the band's own states, so that electron's energy is counted from the conduction-band bottom, and moves with it from r²SCAN to HSE06.", "At a charge of +1, it has 3 Hf at 2.44 Å and 3 S at 2.93 Å, where O had 3 Hf at 2.08 Å and 3 S at 2.94 Å. At a charge of 0, with one unpaired electron and 42% of the atoms' spin on three Hf, it has 3 Hf at 2.44 Å and 3 S at 2.91 Å, where O had 3 Hf at 2.08 Å and 3 S at 2.94 Å.", "The following capture's numbers are only for information, and aren't settled, since a carrier has a wide orbital, which so small a cell confines. At a charge of 0 the defect can capture a hole from the valence-band top, which frees 3.73 eV. The atoms then move, by 0.9 amu^½ Å in mass-weighted distance, and give 0.19 eV to phonons, so the emission peaks at 3.54 eV. Of that relaxation, 0.14 eV is the correction for the cell's size, mostly for the ions' polarisation beyond it. The motion and its forces are only those within the cell. They relax too little within the cell for the phonons' energy to be told from noise, but by a classical estimate the band is 0.23 eV wide at half its height at 300 K. As it came, that energy is 51 meV, for a Huang–Rhys factor of 3.7, which is only for information. The two states' parabolas cross 16.5 eV up, which is the classical barrier to capture without light. Any error in HSE06's gap passes into these energies.", "At a charge of −1 the extra electrons spread widely from each of the search's usual starting structures that settled in PBEsol, whose conduction band lies too low. So three distorted starting structures were relaxed again at a k-point where that band lies 0.42 eV higher. The lowest structure that kept those electrons localised gave no such state back at the usual k-point, with its atoms held. A DX centre isn't ruled out.", "These further numbers aren't settled. A state at a charge of −1 isn't counted, since a carrier is too loosely held for this method to be trusted on its energy. If it is counted, then by r²SCAN's own states, at +1, 0, −1 and −3, (0/−1) lies 0.01 eV below the conduction-band bottom. A carrier in a wide orbital is counted from its band edge there, and moves with it from r²SCAN to HSE06. The energy of so spread an electron depends on the cell. At its one k-point, the perfect crystal's lowest empty level lies 0.15 eV above the conduction-band bottom.", "With the Fermi level at the valence-band top, the formation energy is 16.00 eV at a charge of −3. By these runs that charge is never stable, and in a larger cell the defect may not keep it.", "Cl₂ and O₂ are taken as no richer than at 1000 K and 1 bar, and all else is at 0 K. With the Fermi level less than 0.51 eV above the valence-band top its energy is below zero, so it would form until it had pushed the Fermi level back.", "The level (+1/0) is probably shallow, since nearly all of its depth is the correction for the cell's size. Only the nearest neighbours are listed, so longer bonds may be left out. HSE06 often makes so wide a gap too narrow, by a few tenths of an eV or, in the widest, by over 2 eV, so levels may lie further from one edge or both than is given, and one just inside the true gap may be missed. The edges' error also passes into the formation energies of charged states, and of those with a shallow or localised carrier.", "The remaining notes are on the crystal's structure and ground state.", "Learned potentials relaxed some other structures of this formula and put them higher, and DFT didn't calculate them, so one may still be lower."]}, "run_times": {"this_property": ["Our DFT code, r²SCAN single point (12 atoms, 54 k-points): 14 s on 4 vCPUs (Intel Xeon).", "Our DFT code, HSE06 single point with band energies (12 atoms, 32 k-points, bands at 2 k-points): 25 s on 16 vCPUs (AMD EPYC).", "Our DFT code, r²SCAN single point with band energies (12 atoms, 5×5×5 k-mesh, bands at 4 k-points): 9 s on 4 vCPUs (AMD EPYC).", "Our DFT code, r²SCAN DFPT Γ-point phonons, permittivity and Born charges with their ground state (12 atoms, 54 k-points, further k-points of its own for the field's response): 19 s on 16 vCPUs (AMD EPYC).", "pydefect, finite-size charge corrections, 22 runs: 1 to 4 s each on 4 vCPUs, summing to 71 s.", "Its runs, timed or not, include those on the perfect crystal, and any on an element, but not those behind its hull of competing phases."]}}